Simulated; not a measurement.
{"formula": "LaPt4Ge12", "space_group": "Im-3", "property": "relaxed structure and formation energy", "method": {"name": "r²SCAN", "program": "dft", "known_error": "On alloys and other crystals with few anions or none in our tests, it missed measured formation enthalpies by 0.05 eV per atom and volumes by 1.5% on average. Its competing phases and elements may have used one too. Put on one zero, their energies agreed within 0.13 meV per atom in nine of ten, but about one magnetic run in fifty ended in another state."}, "notes": ["A learned potential took the relaxation's first steps, and DFT finished it. No distortion of lower symmetry was looked for, except any that an order of spins or orbitals brings, so the crystal may be unstable against one.", "The values with spin–orbit coupling rest on a further run, with no atom moved. All the others leave it out.", "The hull is built from a list of measured and predicted phases of these elements, in the same method. Most of those were relaxed by a learned potential and then loosely by DFT, which in a few left the potential's cell as it was.", "In our tests the cohesive energies of 22 transition metals missed by 0.4 eV per atom on average, and a compound carries its elements' errors in proportion.", "The states at the Fermi level are averaged over about 0.1 eV.", "The formation energy is relative to double hcp La, fcc Pt and diamond Ge.", "Our list of phases has no other structure of this formula, so none was compared."], "values": {"formation_energy_eV_per_atom": -0.418, "energy_above_hull_meV_per_atom": 10, "cohesive_energy_eV_per_atom": 4.72, "band_gap_eV": 0.0, "states_at_fermi_level_per_eV_per_atom": 0.59, "unenhanced_sommerfeld_coefficient_mJ_per_K2_per_mol_of_atoms": 1.39, "density_g_per_cm3": 9.16, "volume_Å3_per_atom": 19.1, "magnetic_order": "none", "formation_energy_with_spin_orbit_eV_per_atom": -0.411, "band_gap_with_spin_orbit_eV": 0.0, "states_at_fermi_level_with_spin_orbit_per_eV_per_atom": 0.56, "dimensions_of_bonding": 3, "is_polar": false, "nearest_neighbours_Å": {"Pt–Ge": 2.5, "La–Ge": 3.34}, "neighbours": {"La": "12 Ge at 3.34 Å", "Pt": "6 Ge at 2.50 Å [octahedron, angles 82 to 98°]", "Ge": "2 Pt at 2.50 Å, 2 Ge at 2.50 and 2.61 Å and 1 La at 3.34 Å [4 more Ge at 3.27 Å]"}, "shortest_distances_of_other_pairs_Å": {"La–Pt": 3.75}, "lowest_mixture_of_other_formulas": [{"formula": "Ge", "share_of_atoms": 0.412}, {"formula": "Pt2Ge3", "space_group": "Pnma", "share_of_atoms": 0.294, "formation_energy_eV_per_atom": -0.408, "structure_is_from": "the Materials Project"}, {"formula": "LaPt2Ge2", "space_group": "P2_1/c", "share_of_atoms": 0.294, "formation_energy_eV_per_atom": -1.045, "structure_is_from": "the Materials Project"}], "energy_above_that_mixture_meV_per_atom": 10}, "measured": ["The measured superconducting critical temperature is 8.2 K, by resistivity and heat capacity, on a single crystal (Zhang et al., arXiv:1509.01084, 2015).", "The measured Sommerfeld coefficient is 80 mJ/K² per mole of formula units, by relaxation calorimetry, on a polycrystal (Amara et al., arXiv:2411.15052, 2024).", "Measured: Sommerfeld coefficient 4.47 mJ/(K²·mol of atoms) (filled skutterudite, specific heat)."], "structure": {"cell": {"a": 8.659}, "sites": [["La", "2a", 0, 0, 0], ["Pt", "8c", 0.25, 0.25, 0.25], ["Ge", "24g", 0, 0.1508, 0.3554]], "relaxed_in": "r²SCAN", "before_relaxation": {"source": "a calculated one from the Materials Project", "space_group": "Im-3", "cell": {"a": 8.658}, "sites": [["La", "2a", 0, 0, 0], ["Pt", "8c", 0.25, 0.25, 0.25], ["Ge", "24g", 0, 0.1509, 0.3554]]}}, "notes_on_the_results": {"notes": ["The relaxed crystal is itself among the listed phases, one from the Materials Project, and the Materials Project or the COD lists a sample in its space group.", "No moments survive from a start with parallel spins."]}, "run_times": {"relaxation_and_ground_state": ["r²SCAN single point, 4 runs (17 atoms): from 10 s (3×3×3 k-mesh, spin-polarised) to 20 s (256 k-points) on 4 vCPUs (AMD EPYC), summing to 57 s.", "r²SCAN relaxation (17 atoms, 5×5×5 k-mesh, 5 steps): 10 s on 16 vCPUs (AMD EPYC).", "r²SCAN single point with band energies (17 atoms, 6×6×6 k-mesh, bands at 59 k-points): 13 s on 16 vCPUs (AMD EPYC).", "r²SCAN single point with density of states (17 atoms, 4×4×4 k-mesh, 8×8×8 k-mesh for the density of states): 8 s on 16 vCPUs (AMD EPYC).", "r²SCAN+SOC single point with density of states (17 atoms, 4×4×4 k-mesh, 8×8×8 k-mesh for the density of states): 24 s on 16 vCPUs (AMD EPYC).", "Together these used 18 vCPU-minutes."]}}